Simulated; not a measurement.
{"formula": "Bi3InTe4", "space_group": "I4/mmm", "property": "plasma frequency and Fermi velocity", "method": {"name": "r²SCAN+rVV10", "program": "The DFT code and BoltzTraP2 26.3.1", "known_error": "In our tests on 28 metals, its plasma frequencies missed the measured ones by 13% in the median and were mostly too high, most of all in the magnets Fe and FeSn, at 1.7 and 2.6 times the measured."}, "notes": ["BoltzTraP2 interpolated the bands from 3520 irreducible k-points. The sums over the Fermi surface are at 300 K, without spin–orbit coupling. The plasma frequency is Drude's, unscreened. All electrons are taken to have one mean free path λ, which isn't calculated. Correlations that make electrons heavier are left out."], "values": {"plasma_frequency_eV": 6.21, "rms_fermi_velocity_1e5_m_per_s": 9.63, "resistivity_times_mean_free_path_1e-16_ohm_m2": 13.6, "lowest_plasma_frequency_eV": 5.43, "highest_plasma_frequency_eV": 6.57, "resistivity_times_mean_free_path_along_best_axis_1e-16_ohm_m2": 12.5, "resistivity_times_mean_free_path_along_worst_axis_1e-16_ohm_m2": 16.7}, "structure": {"cell": {"a": 6.448, "c": 12.633}, "sites": [["Bi", "2a", 0, 0, 0], ["Bi", "4d", 0, 0.5, 0.25], ["In", "2b", 0, 0, 0.5], ["Te", "4c", 0, 0.5, 0], ["Te", "4e", 0, 0, 0.2476]], "relaxed_in": "r²SCAN+rVV10", "starting_structure": "a calculated one from the Alexandria database"}, "ground_state": {"method": "r²SCAN+rVV10", "program": "dft", "energy_above_hull_meV_per_atom": 108, "magnetic_order": "none"}, "notes_on_the_results": {"notes": ["The plasma frequency is 6.57 eV in the ab plane and 5.43 along c, with a root mean square of 6.21. On their own k-mesh, these sums have 0.52 states per eV and atom at the Fermi level.", "The resistivity times λ is 12.5 × 10⁻¹⁶ Ω m² in the ab plane and 16.7 along c, with a harmonic mean of 13.6.", "The remaining notes are on the crystal's structure and ground state.", "The crystal's relaxation began in space group Pmmn with 16 atoms in the primitive cell, and ended within 0.03 Å of the higher symmetry of space group I4/mmm.", "Another structure of this formula, one from the Materials Project in space group Pm, lies 79 meV per atom below the crystal."]}, "run_times": {"this_property": ["r²SCAN+rVV10 single point with band energies (8 atoms, 200 k-points, bands at 38 k-points): 20 s on 4 vCPUs (Intel Xeon).", "r²SCAN+rVV10 single point with band energies, 11 runs (8 atoms, 200 k-points): from 7 s (bands at 84 k-points) to 38 s (bands at 1,221 k-points) on 16 vCPUs, summing to 3.6 min.", "BoltzTraP2, band interpolation and Boltzmann transport, 5 runs (8 atoms, 7 bands): from 10 s (38 irreducible k-points) to 24 s (1,221 irreducible k-points) on 4 vCPUs (AMD EPYC), summing to 78 s.", "BoltzTraP2, band interpolation and Boltzmann transport (8 atoms, 7 bands, 3,520 irreducible k-points): 49 s on 32 vCPUs (AMD EPYC).", "Together these used 91 vCPU-minutes."]}}